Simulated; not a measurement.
{"formula": "YZnInTe3", "space_group": "P2_1/m", "property": "band gap", "method": {"name": "HSE06, without phonons or spin–orbit coupling, but for the values that name the coupling", "program": "dft", "known_error": "In our tests on 150 semiconductors to which it gave 1 to 4 eV, HSE06 missed the measured gap by 0.3 eV on average, and was up to about 1 eV too narrow in ionic ones."}, "notes": ["HSE06's band edges were sought on its k-mesh, at points where the ground state's bands lie at or near their edges, and where its own levels pointed to a narrower gap. So a place that symmetry doesn't fix is usually taken from those bands, and is only rough.", "The change that spin–orbit coupling makes to the gap is from HSE06 made self-consistent with it.", "In our tests on 16 gaps under 4 eV, HSE06 with the coupling was 0.2 eV narrower than measured on average, and it can be 1 eV narrower in an ionic crystal.", "Coordinates of k are in the reciprocal axes of the conventional cell."], "caution": "The crystal's structure or ground state is in some doubt; see the notes after the results.", "values": {"band_gap_eV": 1.11, "gap_type": "indirect", "valence_top_at": "near k = (0.46, 0, −0.32)", "conduction_bottom_at": "zone-boundary point k = (0, 0, 0.5)", "least_direct_gap_eV": 1.2, "least_direct_gap_at": "zone-boundary point k = (0.5, 0, −0.5)", "band_gap_with_spin_orbit_eV": 1.03, "least_direct_gap_with_spin_orbit_eV": 1.11}, "structure": {"cell": {"a": 9.376, "b": 4.321, "c": 9.929, "beta": 105.98}, "sites": [["Y", "2e", 0.1727, 0.25, 0.1444], ["Zn", "2e", 0.5843, 0.25, 0.6032], ["In", "2e", 0.7036, 0.25, 0.2189], ["Te", "2e", 0.0484, 0.25, 0.8252], ["Te", "2e", 0.2871, 0.25, 0.476], ["Te", "2e", 0.6003, 0.25, 0.8731]], "relaxed_in": "r²SCAN+rVV10", "starting_structure": "a calculated one from the Open Quantum Materials Database"}, "ground_state": {"method": "r²SCAN+rVV10", "program": "dft", "energy_above_hull_meV_per_atom": 59, "band_gap_eV": 0.79, "band_gap_with_spin_orbit_eV": 0.72, "magnetic_order": "none"}, "notes_on_the_results": {"notes": ["The remaining notes are on the crystal's structure and ground state.", "The crystal's relaxation moved far from the starting structure."]}, "run_times": {"this_property": ["HSE06 single point with band energies (12 atoms, 48 k-points, bands at 4 k-points): 19 s on 32 vCPUs (AMD EPYC).", "HSE06 single point with band energies (12 atoms, 12 k-points, bands at 3 k-points): 9 s on 16 vCPUs (AMD EPYC).", "HSE06+SOC single point with band energies (12 atoms, 12 k-points, bands at 3 k-points): 87 s on 32 vCPUs (Intel Xeon).", "Together these used 59 vCPU-minutes."]}}